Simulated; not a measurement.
{"formula": "ScNiSb", "space_group": "P6_3/mmc", "property": "electric field gradients and quadrupole couplings", "method": {"name": "r²SCAN", "program": "our DFT code", "known_error": "In our tests on 74 crystals, 83 quadrupole couplings of various elements lay typically 10% from the measured ones, and within 25% four times in five, though small ones can be far off."}, "notes": ["The gradients are for atoms at rest. Vzz is the tensor's principal value of largest size. A coupling is the size of eQVzz/h, for the isotope's tabulated quadrupole moment Q (Stone, IAEA, INDC(NDS)-0833, 2021). A site's number counts its element's sites in the structure's order.", "Spin–orbit coupling is left out, which can move the gradients at and beside Sb. In our tests it moved some heavy elements' by next to nothing, and Bi's in Bi₂Se₃ by over half.", "The gradient at Ni is less sure than the known error says. In our repeats of gradients over 0.3 × 10²¹ V/m² that passed our other checks, our DFT code's and VASP's sizes differed by over a quarter at 17 of 48 sites of Ni and 12 of 44 of Ir, against 4% of all others."], "caution": "Some of these results are doubtful; see the notes after them.", "values": {"sites": {"Sc1": {"Vzz_1e21_V_per_m2": 0.36, "asymmetry": 0.0, "isotope": "45Sc", "quadrupole_coupling_size_MHz": 1.92, "highest_NQR_line_MHz": 0.411}, "Sc2": {"Vzz_1e21_V_per_m2": 1.29, "asymmetry": 0.0, "isotope": "45Sc", "quadrupole_coupling_size_MHz": 6.87, "highest_NQR_line_MHz": 1.47}, "Ni": {"Vzz_1e21_V_per_m2": 0.88, "asymmetry": 0.0, "isotope": "61Ni", "quadrupole_coupling_size_MHz": 3.46, "highest_NQR_line_MHz": 1.73}, "Sb": {"Vzz_1e21_V_per_m2": 5.04, "asymmetry": 0.0, "Vzz_axis": "along c", "isotope": "121Sb", "quadrupole_coupling_size_MHz": 66.2, "highest_NQR_line_MHz": 19.9}}}, "structure": {"cell": {"a": 4.189, "c": 14.616}, "sites": [["Sc", "2a", 0, 0, 0], ["Sc", "2b", 0, 0, 0.25], ["Ni", "4f", "1/3", "2/3", 0.158], ["Sb", "4f", "1/3", "2/3", 0.6169]], "relaxed_in": "r²SCAN", "starting_structure": "a guess, made by putting other elements into a known structure and scaling its cell"}, "ground_state": {"method": "r²SCAN", "program": "our DFT code", "energy_above_hull_meV_per_atom": 209, "magnetic_order": "none"}, "notes_on_the_results": {"notes": ["By Löwdin's projections, Sb's p orbital along the axis of Vzz holds 1.31 electrons, and the two across it 1.34 each on average. These counts move charge from anions to cations, so they compare only between sites with like neighbours, and to about 0.03 electron. In our tests an imbalance of under 0.2 electron followed the gradient poorly.", "At Sc1, Sc2 and Ni, a coarser mesh of k-points may change the gradient by up to a quarter, or by 0.04 × 10²¹ V/m² where it is small.", "The remaining notes are on the crystal's structure and ground state.", "The crystal's relaxation moved far from the starting structure.", "The crystal lies 209 meV per atom above another structure of this formula, one from the Materials Project in space group F-43m."]}, "run_times": {"this_property": ["Our DFT code, r²SCAN single point with electric field gradients (12 atoms, 1,125 k-points): 18 s on 16 vCPUs (Intel Xeon).", "Our DFT code, r²SCAN single point with electric field gradients (12 atoms, 576 k-points): 20 s on 4 vCPUs (AMD EPYC).", "Our DFT code, r²SCAN single point (12 atoms, 576 k-points): 26 s on 4 vCPUs (AMD EPYC).", "Together these used 7.9 vCPU-minutes."]}}